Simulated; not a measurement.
{"material": "amorphous SiO₂/largely crystalline HfO₂ with an oxide layer of 75% B and 25% P", "family": "dipole layers between amorphous silica and largely crystalline hafnia", "design": {"dopant": "P", "codopant": "B", "share": 75}, "added_cations_1e14_per_cm2": {"B": 5.44, "P": 1.81}, "method": "Learned potentials made this structure. NEP89 quenched the two films, and PET-MAD relaxed them, and then, with every mass set to 25 u, melted the middle of the stack at 5000 K, held it at 3200 K for 4.5 ps, cooled it to 1400 K in 9 ps and then to 100 K, and relaxed it. r²SCAN at 500 eV (PAW, Γ point, dipole correction) then relaxed it for up to 12 steps, towards 0.12 eV/Å. Atoms tagged 0 stayed where the potentials put them, and those tagged 2 moved as one body. The undoped stacks' and crystalline oxides' values were calculated beforehand in the DFT code, with the same PAW files. A threshold shift is the vacuum step of a blank, which is the same stack with a layer of HfO₂, less this stack's. In trials with P alone, no chain of bonds joined the silica to the hafnia in 3 of 16 cells. The shift of such a cell is that of two separate faces with the oxide between them, and not of a bonded gate stack.", "check_against_measurements": "This method missed its check: for six elements, differences between mean shifts were 0.32 V off, where 0.25 was allowed and predicting no change gives 0.44. That supports a large change's direction, and not its size. The other quantities are unchecked. No measured shift was compared for B. No measured shift was compared for P.", "limits": "There is no silicon channel, gate metal or fixed charge, and the layer was put at the interface by hand. The potentials have no explicit long-range electrostatics. PET-MAD's energies favour large dipoles more than r²SCAN's do, so it probably exaggerates differences between layers. The slab's free faces can set its gap. The melt's height is fixed by an assumed volume for each oxide, which the added thickness mostly repeats.", "note": "This is one small glass. Its step scatters from glass to glass by 0.6 to 1.2 V, depending on the layer, so only the mean of many is a prediction. A state's shares are as the DFT code divides it among the atoms, and another division would give other shares.", "zero_of_the_shifts": "The blank only adds HfO₂ to HfO₂, which should shift nothing, yet its vacuum step lies 0.26 ± 0.05 V from that of the stack with no layer, for an unknown cause. So the zero of these shifts is unsure by about that much, and those from the blank were mostly more negative than the measured ones.", "threshold_shift_of_all_cells_V": {"mean": -0.31, "standard_error": 0.099, "cells": 124, "mean_from_the_stack_with_no_layer": -0.061}, "r2SCAN": {"vacuum_step_hafnia_less_silica_eV": -1.744, "slab_gap_eV": 4.525, "highest_filled_state_shares": {"O": 0.95, "Si": 0.0, "Hf": 0.04, "B": 0.0, "P": 0.0}, "lowest_empty_state_shares": {"O": 0.39, "Si": 0.0, "Hf": 0.61, "B": 0.0, "P": 0.0}, "threshold_shift_V": 0.219, "largest_force_left_eV_per_angstrom": 0.102, "dopants": {"B": {"effective_coordination_number": 2.97, "oxygen_bond_angstrom": 1.365, "share_of_its_oxygens_on_Si": 0.29, "share_of_its_oxygens_on_Hf": 0.29}, "P": {"effective_coordination_number": 3.97, "oxygen_bond_angstrom": 1.537, "share_of_its_oxygens_on_Si": 0.12, "share_of_its_oxygens_on_Hf": 0.62}}, "Si_O_Si_bridges": 44, "oxygens_on_one_Si": 8, "O_O_bonds": 0}, "structure_from_the_learned_potentials": {"cell_angstrom": [10.5, 10.5, 29.0], "elements": "O Si Si O O O Si O O O O Si O Si Si O Si Si O O O Si Si O O O O O O O O O Si O O O Si Si O O O Si O O O O Si O Si O Si O O O O Si O O Si Si O O Si Si O O Si O Si O O O Hf O O Hf O O Hf O O O Hf Hf Hf O O Hf O O Hf O O Hf O O O Hf O O O O O O Hf Hf O O O O O O O O O O O Hf Hf O O O O O O Hf Hf O O Hf O O Hf Hf Hf O O O O Hf O Hf Hf Hf B O O O O O B O B O O P O B O O O B O P O B", "tags": "1101111001111010111110111011011110010100000000110000011001111100100100001221221122211221221112221111111221112112122212211121221222112222211112211111111111111111111111", "positions_angstrom": [[1.527, 2.556, 9.551], [1.828, 7.999, 9.293], [0.545, 3.571, 8.794], [0.681, 1.924, 12.001], [10.121, 4.304, 9.94], [8.684, 2.801, 11.474], [4.762, 2.504, 11.644], [4.433, 6.752, 5.207], [5.133, 9.379, 5.703], [7.706, 9.265, 9.834], [4.858, 5.476, 9.449], [8.637, 4.156, 10.625], [9.041, 1.066, 13.368], [8.955, 9.348, 6.844], [5.362, 10.189, 12.977], [5.259, 4.156, 5.263], [9.892, 7.248, 10.924], [7.467, 8.628, 11.301], [4.028, 9.462, 12.388], [5.162, 2.21, 10.072], [8.31, 5.392, 11.634], [8.358, 6.497, 8.097], [3.674, 9.839, 10.848], [5.418, 3.852, 12.213], [3.159, 2.76, 11.697], [4.256, 7.725, 7.645], [9.089, 6.686, 9.574], [0.174, 6.381, 12.082], [6.817, 6.023, 8.021], [5.237, 1.28, 12.634], [8.954, 8.235, 11.811], [6.076, 9.189, 16.876], [5.788, 0.879, 9.319], [9.848, 2.943, 7.82], [9.446, 10.3, 8.058], [5.135, 10.225, 10.26], [4.066, 5.213, 5.641], [1.945, 1.946, 11.002], [5.896, 3.523, 7.674], [5.955, 1.586, 5.748], [10.474, 4.151, 5.53], [6.244, 3.152, 6.128], [1.408, 8.662, 7.881], [2.59, 8.597, 5.64], [10.284, 9.016, 5.918], [8.441, 7.936, 7.418], [6.168, 4.447, 13.527], [9.516, 0.482, 10.682], [6.064, 0.06, 6.362], [7.864, 3.404, 5.941], [1.165, 8.214, 6.348], [2.559, 4.74, 5.194], [1.379, 4.453, 7.697], [7.387, 1.171, 9.256], [2.544, 0.475, 10.726], [1.242, 4.994, 6.145], [0.971, 6.608, 6.176], [2.398, 6.489, 9.085], [9.598, 1.544, 11.931], [8.586, 0.08, 9.428], [6.741, 9.583, 12.38], [7.328, 4.147, 9.67], [9.262, 3.897, 6.605], [3.867, 6.323, 8.434], [3.119, 8.624, 10.01], [5.434, 0.229, 7.861], [4.122, 8.143, 6.046], [0.58, 8.124, 10.274], [6.134, 4.733, 8.735], [9.126, 5.378, 7.247], [7.634, 10.082, 6.204], [3.843, 5.244, 7.24], [3.874, 1.903, 18.124], [5.596, 7.619, 21.99], [5.594, 10.342, 21.796], [0.422, 2.022, 18.343], [9.095, 7.618, 21.988], [7.347, 5.132, 23.751], [8.406, 2.147, 14.916], [9.539, 3.446, 18.79], [9.098, 10.342, 21.797], [0.344, 2.692, 23.801], [9.095, 3.839, 23.378], [8.944, 5.204, 19.627], [7.652, 2.264, 18.602], [3.844, 5.133, 23.751], [9.093, 2.368, 21.988], [5.577, 4.333, 16.671], [3.844, 7.941, 23.803], [7.345, 2.691, 23.806], [9.227, 10.036, 19.759], [4.752, 3.81, 18.559], [7.457, 9.02, 19.165], [9.096, 9.088, 23.38], [0.346, 7.941, 23.803], [0.346, 10.383, 23.754], [4.482, 0.588, 16.524], [2.047, 5.221, 19.541], [8.385, 7.803, 15.9], [5.989, 6.058, 17.723], [3.864, 3.106, 16.349], [0.121, 7.86, 16.562], [0.388, 9.012, 19.701], [0.344, 5.133, 23.751], [2.096, 3.838, 23.378], [7.372, 7.619, 17.612], [3.808, 6.046, 20.105], [2.324, 7.307, 15.65], [7.345, 10.381, 23.753], [4.077, 9.051, 19.619], [1.694, 2.96, 15.496], [9.097, 5.092, 21.794], [7.204, 3.239, 16.818], [2.096, 10.341, 21.796], [5.596, 5.093, 21.795], [5.596, 2.368, 21.991], [7.47, 0.946, 20.249], [5.596, 3.839, 23.378], [7.345, 6.504, 22.278], [5.328, 9.855, 14.565], [7.217, 3.882, 19.71], [0.309, 5.924, 20.17], [2.096, 2.367, 21.988], [9.116, 0.841, 18.235], [3.845, 2.692, 23.804], [3.845, 1.252, 22.279], [5.654, 5.238, 19.707], [7.346, 7.94, 23.805], [2.094, 5.092, 21.795], [2.096, 9.088, 23.379], [5.828, 1.283, 18.449], [1.972, 3.393, 18.758], [0.344, 6.503, 22.277], [5.596, 9.089, 23.38], [0.344, 1.253, 22.278], [2.095, 7.619, 21.987], [3.845, 10.382, 23.754], [10.215, 2.026, 16.328], [6.62, 5.945, 13.117], [2.227, 9.883, 19.56], [1.676, 6.289, 17.848], [7.344, 1.253, 22.28], [3.845, 6.504, 22.277], [5.674, 10.183, 19.704], [7.216, 6.172, 11.935], [8.816, 6.392, 18.106], [7.277, 3.378, 13.97], [6.978, 0.776, 15.735], [1.533, 5.88, 13.892], [7.262, 6.395, 20.191], [9.661, 7.548, 15.553], [0.332, 1.074, 20.142], [0.371, 6.469, 13.426], [6.734, 7.187, 11.145], [2.113, 0.833, 18.104], [1.589, 7.575, 17.013], [3.853, 1.066, 20.07], [2.218, 6.061, 15.028], [5.284, 4.775, 14.818], [9.98, 3.458, 14.558], [2.18, 8.745, 17.713], [2.772, 3.703, 15.781], [2.854, 5.06, 15.678], [5.733, 10.395, 15.984], [10.009, 7.084, 14.312], [0.324, 2.89, 15.412]]}, "structure_after_r2SCAN": {"cell_angstrom": [10.5, 10.5, 29.0], "elements": "O Si Si O O O Si O O O O Si O Si Si O Si Si O O O Si Si O O O O O O O O O Si O O O Si Si O O O Si O O O O Si O Si O Si O O O O Si O O Si Si O O Si Si O O Si O Si O O O Hf O O Hf O O Hf O O O Hf Hf Hf O O Hf O O Hf O O Hf O O O Hf O O O O O O Hf Hf O O O O O O O O O O O Hf Hf O O O O O O Hf Hf O O Hf O O Hf Hf Hf O O O O Hf O Hf Hf Hf B O O O O O B O B O O P O B O O O B O P O B", "tags": "1101111001111010111110111011011110010100000000110000011001111100100100001221221122211221221112221111111221112112122212211121221222112222211112211111111111111111111111", "positions_angstrom": [[1.532, 2.559, 9.557], [1.819, 7.982, 9.282], [0.545, 3.571, 8.794], [0.668, 1.902, 11.998], [10.116, 4.295, 9.938], [8.677, 2.777, 11.458], [4.75, 2.456, 11.64], [4.433, 6.752, 5.207], [5.133, 9.379, 5.703], [7.727, 9.212, 9.824], [4.858, 5.478, 9.449], [8.634, 4.142, 10.622], [9.013, 1.02, 13.332], [8.955, 9.348, 6.844], [5.363, 10.124, 12.929], [5.259, 4.156, 5.263], [9.904, 7.218, 10.905], [7.493, 8.584, 11.296], [4.021, 9.414, 12.354], [5.141, 2.18, 10.066], [8.317, 5.363, 11.65], [8.358, 6.497, 8.097], [3.656, 9.817, 10.827], [5.435, 3.802, 12.174], [3.151, 2.724, 11.715], [4.256, 7.725, 7.645], [9.083, 6.663, 9.571], [0.208, 6.311, 12.005], [6.817, 6.023, 8.021], [5.217, 1.228, 12.636], [8.974, 8.191, 11.815], [6.084, 8.932, 16.806], [5.778, 0.857, 9.32], [9.848, 2.943, 7.82], [9.446, 10.3, 8.058], [5.119, 10.2, 10.247], [4.066, 5.213, 5.641], [1.935, 1.928, 11.003], [5.896, 3.523, 7.674], [5.955, 1.586, 5.748], [10.474, 4.151, 5.53], [6.244, 3.152, 6.128], [1.408, 8.662, 7.881], [2.59, 8.597, 5.64], [10.284, 9.016, 5.918], [8.441, 7.936, 7.418], [6.14, 4.376, 13.514], [9.518, 0.453, 10.671], [6.064, 0.06, 6.362], [7.864, 3.404, 5.941], [1.165, 8.214, 6.348], [2.559, 4.74, 5.194], [1.379, 4.453, 7.697], [7.378, 1.133, 9.279], [2.526, 0.453, 10.715], [1.242, 4.994, 6.145], [0.971, 6.608, 6.176], [2.388, 6.474, 9.07], [9.586, 1.518, 11.912], [8.581, 0.047, 9.428], [6.76, 9.584, 12.322], [7.318, 4.141, 9.678], [9.262, 3.897, 6.605], [3.867, 6.323, 8.434], [3.113, 8.6, 9.991], [5.434, 0.229, 7.861], [4.122, 8.143, 6.046], [0.57, 8.12, 10.257], [6.134, 4.733, 8.735], [9.126, 5.378, 7.247], [7.634, 10.082, 6.204], [3.843, 5.244, 7.24], [3.88, 1.602, 18.027], [5.613, 7.234, 21.894], [5.611, 9.957, 21.7], [0.428, 1.693, 18.24], [9.112, 7.233, 21.892], [7.364, 4.747, 23.655], [8.352, 2.033, 14.912], [9.536, 3.088, 18.731], [9.115, 9.956, 21.701], [0.362, 2.306, 23.705], [9.112, 3.454, 23.282], [8.955, 4.855, 19.526], [7.67, 1.917, 18.514], [3.861, 4.748, 23.655], [9.11, 1.982, 21.892], [5.567, 4.042, 16.576], [3.861, 7.556, 23.707], [7.362, 2.306, 23.711], [9.256, 9.688, 19.66], [4.754, 3.499, 18.452], [7.481, 8.668, 19.077], [9.114, 8.703, 23.284], [0.363, 7.555, 23.707], [0.363, 9.998, 23.658], [4.51, 0.348, 16.45], [2.063, 4.908, 19.449], [8.39, 7.542, 15.84], [5.977, 5.745, 17.637], [3.842, 2.838, 16.249], [0.112, 7.543, 16.545], [0.416, 8.669, 19.596], [0.361, 4.748, 23.655], [2.113, 3.453, 23.282], [7.371, 7.289, 17.528], [3.827, 5.699, 20.03], [2.298, 7.041, 15.556], [7.362, 9.996, 23.658], [4.084, 8.728, 19.5], [1.635, 2.677, 15.502], [9.114, 4.707, 21.698], [7.207, 2.959, 16.748], [2.113, 9.956, 21.7], [5.613, 4.708, 21.699], [5.613, 1.982, 21.895], [7.502, 0.594, 20.148], [5.613, 3.454, 23.282], [7.362, 6.118, 22.182], [5.37, 9.677, 14.49], [7.222, 3.539, 19.614], [0.316, 5.577, 20.07], [2.113, 1.982, 21.893], [9.142, 0.492, 18.141], [3.862, 2.306, 23.708], [3.862, 0.867, 22.183], [5.669, 4.902, 19.613], [7.363, 7.555, 23.709], [2.111, 4.707, 21.699], [2.113, 8.703, 23.283], [5.828, 0.98, 18.401], [1.962, 3.096, 18.668], [0.361, 6.118, 22.181], [5.613, 8.704, 23.284], [0.361, 0.867, 22.182], [2.112, 7.234, 21.891], [3.862, 9.997, 23.659], [10.129, 1.797, 16.268], [6.624, 5.872, 13.15], [2.242, 9.577, 19.459], [1.74, 6.041, 17.792], [7.361, 0.868, 22.184], [3.862, 6.118, 22.181], [5.687, 9.837, 19.595], [7.221, 6.129, 11.972], [8.787, 6.018, 17.986], [7.222, 3.292, 13.988], [7.012, 0.538, 15.72], [1.517, 5.63, 13.792], [7.278, 6.044, 20.101], [9.671, 7.291, 15.505], [0.356, 0.721, 20.042], [0.39, 6.3, 13.352], [6.736, 7.154, 11.195], [2.125, 0.538, 18.002], [1.603, 7.307, 16.936], [3.848, 0.718, 19.977], [2.183, 5.79, 14.943], [5.203, 4.66, 14.779], [9.93, 3.376, 14.625], [2.196, 8.499, 17.59], [2.728, 3.429, 15.72], [2.781, 4.783, 15.612], [5.768, 10.149, 15.926], [10.034, 6.889, 14.252], [0.262, 2.705, 15.412]]}, "run_times": ["melt and quench of 2 cells with the learned potential PET-MAD, 64 runs (166 atoms): 1,981 to 5,864 s each on 4 vCPUs (AMD EPYC, Intel Xeon).", "r²SCAN relaxation, 127 runs (166 atoms): 99 to 917 s each on 16 vCPUs (AMD EPYC, Intel Xeon).", "HSE06 single point, 4 runs (166 atoms): 399 to 1,049 s each on 16 vCPUs (AMD EPYC, Intel Xeon)."]}